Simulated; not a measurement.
{"formula": "LiV2F10·2H2O", "space_group": "P1", "property": "magnetic ground state among collinear orders", "method": {"name": "r²SCAN+U+rVV10 (U = 1 eV on V)", "program": "dft", "known_error": "On oxides and halides with a U in our tests, it told rightly whether a magnet has a net moment or is an antiferromagnet in 158 of 184, missed measured ordered moments by 0.3 μB on average, and gave an order to 10 of 11 that really have none. Its competing phases and elements may have used any of our builds. Put on one zero, their energies agreed within 0.13 meV per atom in nine of ten, but about one magnetic run in fifty ended in another state."}, "notes": ["The moments are spins alone, and a site's is that within a sphere whose radius is about 0.4 of its atom's shortest bond.", "A label such as V1 counts that element's sites, in the structure's order.", "In our tests on five chlorides and bromides, the gap in r²SCAN with a U was up to 1.5 eV too narrow. We have tested no fluoride, whose gap may be several eV too narrow.", "A U can give moments to a compound with one d electron that really has none, as it does the metal SrVO₃, and VO₂, whose ions really pair."], "caution": "Some of these results are doubtful; see the notes after them.", "structure": {"cell": {"a": 5.43, "b": 4.984, "c": 7.625, "alpha": 81.4, "beta": 82.36, "gamma": 75.69}, "sites": [["Li", "1a", -0.0848, 0.0501, -0.012], ["V", "1a", 0.4525, 0.941, 0.784], ["V", "1a", 0.9991, 0.4469, 0.2866], ["O", "1a", 0.6306, 0.6729, 0.3377], ["O", "1a", 0.768, 0.6477, 0.7215], ["H", "1a", 0.5432, 0.7314, 0.2289], ["H", "1a", 0.5938, 0.8298, 0.4084], ["H", "1a", 0.752, 0.4537, 0.7527], ["H", "1a", 0.9432, 0.6598, 0.7311], ["F", "1a", -0.0185, 0.6722, 0.077], ["F", "1a", 0.0878, 0.7016, 0.3791], ["F", "1a", 0.1672, 0.1991, 0.8571], ["F", "1a", 0.2989, 0.2607, 0.2207], ["F", "1a", 0.251, 0.7267, 0.7328], ["F", "1a", 0.4664, 0.7806, 0.0138], ["F", "1a", 0.4838, 1.0868, 0.556], ["F", "1a", 0.6718, 0.1587, 0.8358], ["F", "1a", 0.836, 0.2398, 0.1902], ["F", "1a", 0.9606, 0.2525, 0.4904]], "relaxed_in": "r²SCAN+U+rVV10 (U = 1 eV on V)", "starting_structure": "a calculated one from the Materials Project"}, "values": {"magnetic_order": "ferromagnetic", "kind_of_order_is_decided_in_this_method": false, "net_moment_μB_per_formula_unit": 1.0, "magnetisation_T": 0.059, "site_moments_μB": {"V1": 0.76}, "list_of_orders": [{"order": "spins opposed in none of the V1–V1 pairs at 4.98 Å, all at 5.43 Å and all at 7.62 Å", "energy_meV_per_magnetic_atom": -0.2}, {"order": "spins opposed in none of the V1–V1 pairs at 4.98 Å, all at 5.43 Å and none at 7.62 Å", "energy_meV_per_magnetic_atom": -0.2}, {"order": "spins opposed in all of the V1–V1 pairs at 4.98 Å, all at 5.43 Å and none at 7.62 Å", "energy_meV_per_magnetic_atom": 0.0}, {"order": "spins opposed in all of the V1–V1 pairs at 4.98 Å, all at 5.43 Å and all at 7.62 Å", "energy_meV_per_magnetic_atom": 0.0}, {"order": "parallel spins", "energy_meV_per_magnetic_atom": 0}]}, "ground_state": {"method": "r²SCAN+U+rVV10", "program": "dft", "energy_above_hull_meV_per_atom": 33}, "notes_on_the_results": {"notes": ["By their coarse meshes of k-points, the list's energies can be several meV off.", "The lowest orders that were compared lie within 1 meV per magnetic atom of each other, so in this method the crystal would order only below about 10 K, if at all, unless other pairs of spins couple more strongly.", "The crystal's relaxation moved far from the starting structure.", "The magnetic order is undecided, since the lowest states are too close to rank with confidence. One of them has opposed spins and no net moment, and the values are for another.", "No state is clearly lower than this one, of those found from 13 collinear starts. The list's distances and energies, per magnetic atom, are from rougher runs with fewer k-points, on the structure relaxed from parallel spins. With the full k-points, and relaxed only where that promised a gain, the best other state lies 0.2 meV per magnetic atom lower. That is so slight that parallel spins are shown by convention. The gap depends on the order: in r²SCAN+U+rVV10 and on the same k-points, another state, with opposed spins and no net moment, has a gap that is 0.08 eV wider. The list leaves out further states, from 0.0 up. The atoms that count as magnetic here are half of the V.", "The electrons with a U may settle in several states, and this is the lowest that a search found in this cell."]}}